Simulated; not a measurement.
{"material": "amorphous Ga₀.₉La₀.₁O₁.₅ on GaN", "family": "amorphous insulators on GaN and silicon carbide", "design": {"channel": "GaN", "host": "Ga", "guest": "La", "share": 0.1, "nitrogen": 0}, "what": "one periodic stack of amorphous Ga₀.₉La₀.₁O₁.₅ and GaN(0001), with two interfaces", "formula": "Ga165La5H18N120O84", "method": "Quenched from the melt with the learned potential PET-MAD, and partly relaxed in r²SCAN with the channel's inner planes held. The barriers use this stack's line-up, HSE06 edges for the channel, and dielectric-dependent PBE0 edges for the vibrating glass. The channel is two mirrored halves, whose backs are capped with hydrogen and face each other across a gap.", "check_against_measurements": {"summary": "Barriers for holes were compared with 18 photoemission values from three groups, mostly of simple oxides on GaN. A change of insulator within one group's values was 0.63 eV off, against 1.03 eV for predicting no change, but among the metal oxides alone it was hardly better than predicting no change. Barriers for electrons failed the same check (1.6 eV off, no better than no change), and oxynitrides, the interface's own dipole and the other properties are unchecked.", "properties": {"barrier for holes": {"bar": "missed, with an error in a change of 0.63 eV, where 0.5 was allowed and predicting no change gives 1.03", "least_change_taken_as_resolved": "0.65 eV"}}, "failed": {"barrier for electrons": "an error in a change of 1.63 eV, against a bar of 0.50 and 1.60 for predicting no change"}}, "known_limit": "Against 12 measured cases on GaN and SiC, ten of this method's conduction edges were within about 0.8 eV, as often high as low. MgO's was about 3 eV too low, and that of an oxide of Al and Ti 1.5 eV too high. So a change in the barrier for electrons between insulators was no better than predicting none.", "caveats": ["By our own rule, a cell is partly crystallised if its cations' strongest Bragg peak is over half a perfect crystal's. Glassy ones have 0.15 to 0.4 of it, and some lie between.", "The hybrid's gaps of these glasses can miss those of real films by about 2 eV either way. Silica's is 9.9 eV against a measured 8.9 (Afanas'ev and Stesmans, 2000), and MgO's barriers on GaN are 2.3 eV for holes and 0.1 for electrons, against a measured 1.2 and 2.8 (Supardan and colleagues, 2019)."], "against_photoemission": "This very pair wasn't compared. In the check's Ga₂O₃ on GaN, the insulator's conduction edge over the channel's valence edge is 0.38 eV below one group's measured value, and the barrier for holes is within 0.1 eV of one group's measured value. This design may miss by another amount.", "quench_ps": 13.8, "partly_crystallised": false, "strongest_bragg_peak_of_the_cations": 0.225, "barriers_ev": {"electrons": 0.355, "holes": 1.413}, "r2scan_gap_at_one_k_point_ev": 2.286, "largest_force_left_ev_angstrom": 0.052, "structure_from_learned_potential": {"lattice_angstrom": [[9.567, 5.524, 0.0], [-9.567, 5.524, 0.0], [0.0, 0.0, 47.866]], "sites_fractional": [["Ga", 0.9968, 0.4986, 0.5858], ["Ga", 0.1632, 0.8328, 0.5858], ["Ga", 0.0001, 0.9965, 0.5834], ["Ga", 0.17, 0.3353, 0.5848], ["Ga", 0.3331, 0.6653, 0.5852], ["Ga", 0.335, 0.1637, 0.5847], ["Ga", 0.4938, 0.4954, 0.5892], ["Ga", 0.6667, 0.8297, 0.5873], ["Ga", 0.5011, 0.9973, 0.588], ["Ga", 0.6642, 0.3298, 0.5866], ["Ga", 0.8293, 0.6622, 0.5842], ["Ga", 0.8345, 0.1642, 0.5869], ["N", 0.1632, 0.6651, 0.5726], ["N", 0.3345, 0.9958, 0.573], ["N", 0.1684, 0.1654, 0.5718], ["N", 0.3335, 0.5002, 0.5719], ["N", 0.5024, 0.8336, 0.5734], ["N", 0.5001, 0.3329, 0.573], ["N", 0.6604, 0.6611, 0.5732], ["N", 0.8321, 0.9982, 0.5728], ["N", 0.668, 0.1641, 0.5736], ["N", 0.8306, 0.4957, 0.5723], ["N", 0.9966, 0.8288, 0.5716], ["N", 0.9986, 0.332, 0.5735], ["Ga", 0.1663, 0.6664, 0.532], ["Ga", 0.3341, 0.9993, 0.5321], ["Ga", 0.1673, 0.1668, 0.5314], ["Ga", 0.3343, 0.5003, 0.5318], ["Ga", 0.5008, 0.834, 0.5325], ["Ga", 0.5006, 0.3345, 0.5323], ["Ga", 0.6647, 0.6655, 0.5324], ["Ga", 0.8324, 0.9996, 0.532], ["Ga", 0.6668, 0.1662, 0.5325], ["Ga", 0.8328, 0.499, 0.5318], ["Ga", 0.9998, 0.8325, 0.5312], ["Ga", 0.9995, 0.333, 0.5322], ["N", 0.0, 0.5, 0.5185], ["N", 0.1667, 0.8333, 0.5185], ["N", 0.0, 0.0, 0.5185], ["N", 0.1667, 0.3333, 0.5185], ["N", 0.3333, 0.6667, 0.5185], ["N", 0.3333, 0.1667, 0.5185], ["N", 0.5, 0.5, 0.5185], ["N", 0.6667, 0.8333, 0.5185], ["N", 0.5, 0.0, 0.5185], ["N", 0.6667, 0.3333, 0.5185], ["N", 0.8333, 0.6667, 0.5185], ["N", 0.8333, 0.1667, 0.5185], ["Ga", 0.0, 0.5, 0.4777], ["Ga", 0.1667, 0.8333, 0.4777], ["Ga", 0.0, 0.0, 0.4777], ["Ga", 0.1667, 0.3333, 0.4777], ["Ga", 0.3333, 0.6667, 0.4777], ["Ga", 0.3333, 0.1667, 0.4777], ["Ga", 0.5, 0.5, 0.4777], ["Ga", 0.6667, 0.8333, 0.4777], ["Ga", 0.5, 0.0, 0.4777], ["Ga", 0.6667, 0.3333, 0.4777], ["Ga", 0.8333, 0.6667, 0.4777], ["Ga", 0.8333, 0.1667, 0.4777], ["N", 0.1667, 0.6667, 0.4643], ["N", 0.3333, 1.0, 0.4643], ["N", 0.1667, 0.1667, 0.4643], ["N", 0.3333, 0.5, 0.4643], ["N", 0.5, 0.8333, 0.4643], ["N", 0.5, 0.3333, 0.4643], ["N", 0.6667, 0.6667, 0.4643], ["N", 0.8333, 1.0, 0.4643], ["N", 0.6667, 0.1667, 0.4643], ["N", 0.8333, 0.5, 0.4643], ["N", 0.0, 0.8333, 0.4643], ["N", 1.0, 0.3333, 0.4643], ["Ga", 0.1667, 0.6667, 0.4234], ["Ga", 0.3333, 1.0, 0.4234], ["Ga", 0.1667, 0.1667, 0.4234], ["Ga", 0.3333, 0.5, 0.4234], ["Ga", 0.5, 0.8333, 0.4234], ["Ga", 0.5, 0.3333, 0.4234], ["Ga", 0.6667, 0.6667, 0.4234], ["Ga", 0.8333, 1.0, 0.4234], ["Ga", 0.6667, 0.1667, 0.4234], ["Ga", 0.8333, 0.5, 0.4234], ["Ga", 0.0, 0.8333, 0.4234], ["Ga", 1.0, 0.3333, 0.4234], ["N", 0.0, 0.5, 0.41], ["N", 0.1667, 0.8333, 0.41], ["N", 0.0, 0.0, 0.41], ["N", 0.1667, 0.3333, 0.41], ["N", 0.3333, 0.6667, 0.41], ["N", 0.3333, 0.1667, 0.41], ["N", 0.5, 0.5, 0.41], ["N", 0.6667, 0.8333, 0.41], ["N", 0.5, 0.0, 0.41], ["N", 0.6667, 0.3333, 0.41], ["N", 0.8333, 0.6667, 0.41], ["N", 0.8333, 0.1667, 0.41], ["Ga", 0.0, 0.5, 0.3691], ["Ga", 0.1667, 0.8333, 0.3691], ["Ga", 0.0, 0.0, 0.3691], ["Ga", 0.1667, 0.3333, 0.3691], ["Ga", 0.3333, 0.6667, 0.3691], ["Ga", 0.3333, 0.1667, 0.3691], ["Ga", 0.5, 0.5, 0.3691], ["Ga", 0.6667, 0.8333, 0.3691], ["Ga", 0.5, 0.0, 0.3691], ["Ga", 0.6667, 0.3333, 0.3691], ["Ga", 0.8333, 0.6667, 0.3691], ["Ga", 0.8333, 0.1667, 0.3691], ["N", 0.1667, 0.6667, 0.3558], ["N", 0.3333, 1.0, 0.3558], ["N", 0.1667, 0.1667, 0.3558], ["N", 0.3333, 0.5, 0.3558], ["N", 0.5, 0.8333, 0.3558], ["N", 0.5, 0.3333, 0.3558], ["N", 0.6667, 0.6667, 0.3558], ["N", 0.8333, 1.0, 0.3558], ["N", 0.6667, 0.1667, 0.3558], ["N", 0.8333, 0.5, 0.3558], ["N", 0.0, 0.8333, 0.3558], ["N", 1.0, 0.3333, 0.3558], ["H", 0.3333, 1.0, 0.3345], ["H", 0.1667, 0.1667, 0.3345], ["H", 0.3333, 0.5, 0.3345], ["H", 0.5, 0.8333, 0.3345], ["H", 0.6667, 0.6667, 0.3345], ["H", 0.6667, 0.1667, 0.3345], ["H", 0.8333, 0.5, 0.3345], ["H", 0.0, 0.8333, 0.3345], ["H", 1.0, 0.3333, 0.3345], ["Ga", 0.0025, 0.4983, 0.9994], ["Ga", 0.1663, 0.8332, 0.0009], ["Ga", 0.0028, 0.9991, 0.9992], ["Ga", 0.1677, 0.3313, 0.0016], ["Ga", 0.334, 0.6644, 0.9983], ["Ga", 0.3341, 0.1663, 0.001], ["Ga", 0.5044, 0.5017, 0.0013], ["Ga", 0.6726, 0.8326, 0.9989], ["Ga", 0.4968, 0.9953, 0.0013], ["Ga", 0.6677, 0.3322, 0.001], ["Ga", 0.8357, 0.6635, 0.0018], ["Ga", 0.8327, 0.1682, 0.9982], ["N", 0.1682, 0.6651, 0.0128], ["N", 0.3343, 0.0005, 0.0142], ["N", 0.1661, 0.1641, 0.014], ["N", 0.336, 0.5012, 0.0135], ["N", 0.5024, 0.8282, 0.0128], ["N", 0.5013, 0.3326, 0.0139], ["N", 0.6697, 0.6682, 0.0139], ["N", 0.8362, 0.0032, 0.012], ["N", 0.6658, 0.1636, 0.0132], ["N", 0.8371, 0.4978, 0.014], ["N", 1.0, 0.8323, 0.0141], ["N", 0.9986, 0.3298, 0.0132], ["Ga", 0.167, 0.6662, 0.0538], ["Ga", 0.3336, 0.0003, 0.0546], ["Ga", 0.1662, 0.1659, 0.0544], ["Ga", 0.3339, 0.501, 0.0542], ["Ga", 0.5003, 0.8317, 0.0538], ["Ga", 0.5002, 0.3331, 0.0545], ["Ga", 0.667, 0.6674, 0.0545], ["Ga", 0.8339, 0.0009, 0.0534], ["Ga", 0.667, 0.1662, 0.0541], ["Ga", 0.8344, 0.4999, 0.0545], ["Ga", 0.0002, 0.8336, 0.0544], ["Ga", 0.9992, 0.3325, 0.054], ["N", 0.0, 0.5, 0.0676], ["N", 0.1667, 0.8333, 0.0676], ["N", 0.0, 0.0, 0.0676], ["N", 0.1667, 0.3333, 0.0676], ["N", 0.3333, 0.6667, 0.0676], ["N", 0.3333, 0.1667, 0.0676], ["N", 0.5, 0.5, 0.0676], ["N", 0.6667, 0.8333, 0.0676], ["N", 0.5, 0.0, 0.0676], ["N", 0.6667, 0.3333, 0.0676], ["N", 0.8333, 0.6667, 0.0676], ["N", 0.8333, 0.1667, 0.0676], ["Ga", 0.0, 0.5, 0.1085], ["Ga", 0.1667, 0.8333, 0.1085], ["Ga", 0.0, 0.0, 0.1085], ["Ga", 0.1667, 0.3333, 0.1085], ["Ga", 0.3333, 0.6667, 0.1085], ["Ga", 0.3333, 0.1667, 0.1085], ["Ga", 0.5, 0.5, 0.1085], ["Ga", 0.6667, 0.8333, 0.1085], ["Ga", 0.5, 0.0, 0.1085], ["Ga", 0.6667, 0.3333, 0.1085], ["Ga", 0.8333, 0.6667, 0.1085], ["Ga", 0.8333, 0.1667, 0.1085], ["N", 0.1667, 0.6667, 0.1219], ["N", 0.3333, 1.0, 0.1219], ["N", 0.1667, 0.1667, 0.1219], ["N", 0.3333, 0.5, 0.1219], ["N", 0.5, 0.8333, 0.1219], ["N", 0.5, 0.3333, 0.1219], ["N", 0.6667, 0.6667, 0.1219], ["N", 0.8333, 1.0, 0.1219], ["N", 0.6667, 0.1667, 0.1219], ["N", 0.8333, 0.5, 0.1219], ["N", 0.0, 0.8333, 0.1219], ["N", 1.0, 0.3333, 0.1219], ["Ga", 0.1667, 0.6667, 0.1628], ["Ga", 0.3333, 1.0, 0.1628], ["Ga", 0.1667, 0.1667, 0.1628], ["Ga", 0.3333, 0.5, 0.1628], ["Ga", 0.5, 0.8333, 0.1628], ["Ga", 0.5, 0.3333, 0.1628], ["Ga", 0.6667, 0.6667, 0.1628], ["Ga", 0.8333, 1.0, 0.1628], ["Ga", 0.6667, 0.1667, 0.1628], ["Ga", 0.8333, 0.5, 0.1628], ["Ga", 0.0, 0.8333, 0.1628], ["Ga", 1.0, 0.3333, 0.1628], ["N", 0.0, 0.5, 0.1762], ["N", 0.1667, 0.8333, 0.1762], ["N", 0.0, 0.0, 0.1762], ["N", 0.1667, 0.3333, 0.1762], ["N", 0.3333, 0.6667, 0.1762], ["N", 0.3333, 0.1667, 0.1762], ["N", 0.5, 0.5, 0.1762], ["N", 0.6667, 0.8333, 0.1762], ["N", 0.5, 0.0, 0.1762], ["N", 0.6667, 0.3333, 0.1762], ["N", 0.8333, 0.6667, 0.1762], ["N", 0.8333, 0.1667, 0.1762], ["Ga", 0.0, 0.5, 0.217], ["Ga", 0.1667, 0.8333, 0.217], ["Ga", 0.0, 0.0, 0.217], ["Ga", 0.1667, 0.3333, 0.217], ["Ga", 0.3333, 0.6667, 0.217], ["Ga", 0.3333, 0.1667, 0.217], ["Ga", 0.5, 0.5, 0.217], ["Ga", 0.6667, 0.8333, 0.217], ["Ga", 0.5, 0.0, 0.217], ["Ga", 0.6667, 0.3333, 0.217], ["Ga", 0.8333, 0.6667, 0.217], ["Ga", 0.8333, 0.1667, 0.217], ["N", 0.1667, 0.6667, 0.2304], ["N", 0.3333, 1.0, 0.2304], ["N", 0.1667, 0.1667, 0.2304], ["N", 0.3333, 0.5, 0.2304], ["N", 0.5, 0.8333, 0.2304], ["N", 0.5, 0.3333, 0.2304], ["N", 0.6667, 0.6667, 0.2304], ["N", 0.8333, 1.0, 0.2304], ["N", 0.6667, 0.1667, 0.2304], ["N", 0.8333, 0.5, 0.2304], ["N", 0.0, 0.8333, 0.2304], ["N", 1.0, 0.3333, 0.2304], ["H", 0.3333, 1.0, 0.2517], ["H", 0.1667, 0.1667, 0.2517], ["H", 0.3333, 0.5, 0.2517], ["H", 0.5, 0.8333, 0.2517], ["H", 0.6667, 0.6667, 0.2517], ["H", 0.6667, 0.1667, 0.2517], ["H", 0.8333, 0.5, 0.2517], ["H", 0.0, 0.8333, 0.2517], ["H", 1.0, 0.3333, 0.2517], ["O", 0.0089, 0.9776, 0.9608], ["Ga", 0.0228, 0.1578, 0.6377], ["O", 0.2817, 0.6157, 0.8641], ["O", 0.2547, 0.7429, 0.7698], ["O", 0.0018, 0.3884, 0.8583], ["O", 0.1839, 0.8546, 0.9632], ["Ga", 0.2936, 0.3541, 0.7876], ["Ga", 0.8361, 0.3541, 0.9422], ["Ga", 0.6865, 0.0618, 0.6483], ["O", 0.3958, 0.4112, 0.8203], ["Ga", 0.7516, 0.8373, 0.8476], ["Ga", 0.9351, 0.0864, 0.7925], ["Ga", 0.618, 0.3174, 0.8913], ["O", 0.4668, 0.3085, 0.6682], ["O", 0.6213, 0.8615, 0.8654], ["Ga", 0.4726, 0.1492, 0.65], ["Ga", 0.3484, 0.3436, 0.9465], ["Ga", 0.1901, 0.0159, 0.9411], ["O", 0.3243, 0.075, 0.8178], ["Ga", 0.7784, 0.454, 0.7954], ["Ga", 0.4073, 0.2482, 0.7314], ["Ga", 0.1633, 0.6736, 0.6365], ["Ga", 0.6393, 0.1752, 0.7554], ["O", 0.4436, 0.7247, 0.8142], ["O", 0.9535, 0.5181, 0.8107], ["La", 0.7458, 0.8783, 0.722], ["Ga", 0.1498, 0.8187, 0.8981], ["O", 0.1334, 0.9028, 0.7762], ["O", 0.669, 0.6616, 0.8282], ["O", 0.3011, 0.959, 0.918], ["O", 0.704, 0.855, 0.9592], ["O", 0.316, 0.4491, 0.9189], ["O", 0.2345, 0.8048, 0.8236], ["O", 0.9318, 0.0757, 0.8818], ["La", 0.5075, 0.6661, 0.9067], ["O", 0.092, 0.7666, 0.7084], ["O", 0.9259, 0.9951, 0.7588], ["Ga", 0.1182, 0.051, 0.7591], ["O", 0.3391, 0.1566, 0.6235], ["Ga", 0.3034, 0.4736, 0.8446], ["O", 0.5262, 0.1798, 0.7259], ["O", 0.6521, 0.656, 0.6725], ["O", 0.8454, 0.9102, 0.8127], ["O", 0.4309, 0.8886, 0.6998], ["Ga", 0.5685, 0.476, 0.8409], ["Ga", 0.3037, 0.9155, 0.79], ["O", 0.4339, 0.9491, 0.8616], ["Ga", 0.8614, 0.8145, 0.9437], ["Ga", 0.4947, 0.577, 0.7398], ["O", 0.6902, 0.0702, 0.7337], ["La", 0.0122, 0.6819, 0.7522], ["O", 0.7291, 0.6723, 0.9163], ["Ga", 0.9152, 0.7096, 0.6926], ["O", 0.0026, 0.9921, 0.6219], ["O", 0.2005, 0.3079, 0.866], ["Ga", 0.6548, 0.9906, 0.947], ["O", 0.4886, 0.9623, 0.9633], ["O", 0.5097, 0.4381, 0.7194], ["O", 0.4924, 0.0756, 0.7816], ["O", 0.6869, 0.3519, 0.9629], ["O", 0.1545, 0.1576, 0.6619], ["Ga", 0.6019, 0.4763, 0.6835], ["Ga", 0.1014, 0.5468, 0.8834], ["O", 0.6318, 0.7185, 0.7624], ["O", 0.1986, 0.1465, 0.9105], ["O", 0.4132, 0.2949, 0.7704], ["O", 0.6889, 0.9514, 0.6767], ["O", 0.4408, 0.2327, 0.8697], ["Ga", 0.3458, 0.0553, 0.8553], ["O", 0.189, 0.3449, 0.9636], ["O", 0.7996, 0.1693, 0.9575], ["O", 0.2201, 0.6813, 0.6718], ["Ga", 0.4664, 0.2169, 0.7984], ["Ga", 0.8276, 0.6296, 0.8884], ["O", 0.3193, 0.175, 0.9624], ["La", 0.4696, 0.7293, 0.6666], ["O", 0.8785, 0.8029, 0.8668], ["Ga", 0.5969, 0.0042, 0.8826], ["O", 0.5123, 0.6985, 0.7131], ["Ga", 0.7309, 0.733, 0.7926], ["O", 0.3131, 0.6591, 0.9585], ["Ga", 0.5746, 0.0632, 0.7044], ["Ga", 0.343, 0.3133, 0.8897], ["O", 0.6262, 0.1627, 0.6713], ["Ga", 0.0461, 0.0036, 0.8882], ["Ga", 0.3721, 0.7814, 0.8418], ["O", 0.1672, 0.3197, 0.623], ["O", 0.3184, 0.6743, 0.6226], ["Ga", 0.1331, 0.9757, 0.6482], ["O", 0.1447, 0.8266, 0.6245], ["O", 0.8461, 0.7198, 0.7262], ["O", 0.205, 0.6916, 0.9117], ["O", 0.6161, 0.3654, 0.8159], ["O", 0.4548, 0.4762, 0.6265], ["O", 0.8888, 0.2074, 0.8065], ["O", 0.2228, 0.1246, 0.7286], ["Ga", 0.6683, 0.4939, 0.9425], ["O", 0.3403, 0.5081, 0.7639], ["O", 0.8116, 0.643, 0.6228], ["Ga", 0.1703, 0.4768, 0.9416], ["O", 0.7004, 0.4783, 0.8672], ["O", 0.0104, 0.656, 0.8765], ["O", 0.1344, 0.1797, 0.7878], ["O", 0.4621, 0.5035, 0.8698], ["O", 0.1928, 0.4637, 0.8101], ["O", 0.5076, 0.365, 0.917], ["Ga", 0.3141, 0.633, 0.787], ["Ga", 0.3255, 0.3049, 0.6423], ["O", 0.0443, 0.3954, 0.9104], ["O", 0.8198, 0.6535, 0.9635], ["Ga", 0.028, 0.2652, 0.8812], ["O", 0.9897, 0.5193, 0.6255], ["O", 0.7985, 0.5228, 0.6775], ["O", 0.0154, 0.8628, 0.9158], ["O", 0.513, 0.4947, 0.9626], ["O", 0.841, 0.6489, 0.7882], ["O", 0.6739, 0.1852, 0.8936], ["O", 0.2925, 0.9993, 0.6676], ["O", 0.9478, 0.8444, 0.6662], ["O", 0.5575, 0.9017, 0.9156], ["O", 0.7609, 0.3562, 0.7643], ["La", 0.0105, 0.7608, 0.829], ["Ga", 0.0011, 0.3835, 0.8192], ["O", 0.0058, 0.4686, 0.9608], ["Ga", 0.7796, 0.7646, 0.6445], ["O", 0.6741, 0.3296, 0.6251], ["Ga", 0.3181, 0.8296, 0.9428], ["Ga", 0.8163, 0.4903, 0.6395], ["O", 0.6752, 0.8274, 0.6259], ["O", 0.5243, 0.0202, 0.6267], ["Ga", 0.2583, 0.846, 0.6893], ["O", 0.8544, 0.154, 0.6277], ["O", 0.1604, 0.9453, 0.8673], ["O", 0.7882, 0.456, 0.9161]]}, "structure_after_r2scan": {"lattice_angstrom": [[9.567, 5.524, 0.0], [-9.567, 5.524, 0.0], [0.0, 0.0, 47.866]], "sites_fractional": [["Ga", 0.997, 0.5008, 0.5859], ["Ga", 0.1632, 0.8351, 0.5858], ["Ga", 0.0004, 0.999, 0.5833], ["Ga", 0.1702, 0.3376, 0.5846], ["Ga", 0.3335, 0.6677, 0.5853], ["Ga", 0.3352, 0.1662, 0.5848], ["Ga", 0.4941, 0.4978, 0.589], ["Ga", 0.6667, 0.8319, 0.5871], ["Ga", 0.5012, 0.9997, 0.588], ["Ga", 0.6645, 0.3321, 0.5866], ["Ga", 0.8294, 0.6645, 0.5843], ["Ga", 0.8344, 0.1663, 0.5868], ["N", 0.1635, 0.6673, 0.5727], ["N", 0.3347, 0.9982, 0.5731], ["N", 0.1687, 0.1677, 0.5718], ["N", 0.3338, 0.5026, 0.5719], ["N", 0.5025, 0.8359, 0.5734], ["N", 0.5005, 0.335, 0.5729], ["N", 0.661, 0.6635, 0.5732], ["N", 0.8323, 0.0004, 0.5727], ["N", 0.6682, 0.1662, 0.5736], ["N", 0.8311, 0.4981, 0.5723], ["N", 0.9968, 0.831, 0.5716], ["N", 0.9987, 0.3342, 0.5735], ["Ga", 0.1662, 0.6667, 0.5321], ["Ga", 0.3341, 0.9996, 0.5322], ["Ga", 0.1675, 0.1672, 0.5314], ["Ga", 0.3343, 0.5007, 0.5318], ["Ga", 0.5008, 0.8343, 0.5325], ["Ga", 0.5006, 0.3347, 0.5323], ["Ga", 0.6647, 0.6658, 0.5324], ["Ga", 0.8323, 0.9999, 0.532], ["Ga", 0.6668, 0.1665, 0.5326], ["Ga", 0.8329, 0.4994, 0.5318], ["Ga", 0.9997, 0.8327, 0.5313], ["Ga", 0.9995, 0.3334, 0.5322], ["N", 0.0, 0.5, 0.5185], ["N", 0.1667, 0.8333, 0.5185], ["N", 0.0, 0.0, 0.5185], ["N", 0.1667, 0.3333, 0.5185], ["N", 0.3333, 0.6667, 0.5185], ["N", 0.3333, 0.1667, 0.5185], ["N", 0.5, 0.5, 0.5185], ["N", 0.6667, 0.8333, 0.5185], ["N", 0.5, 0.0, 0.5185], ["N", 0.6667, 0.3333, 0.5185], ["N", 0.8333, 0.6667, 0.5185], ["N", 0.8333, 0.1667, 0.5185], ["Ga", 0.0, 0.5, 0.4777], ["Ga", 0.1667, 0.8333, 0.4777], ["Ga", 0.0, 0.0, 0.4777], ["Ga", 0.1667, 0.3333, 0.4777], ["Ga", 0.3333, 0.6667, 0.4777], ["Ga", 0.3333, 0.1667, 0.4777], ["Ga", 0.5, 0.5, 0.4777], ["Ga", 0.6667, 0.8333, 0.4777], ["Ga", 0.5, 0.0, 0.4777], ["Ga", 0.6667, 0.3333, 0.4777], ["Ga", 0.8333, 0.6667, 0.4777], ["Ga", 0.8333, 0.1667, 0.4777], ["N", 0.1667, 0.6667, 0.4643], ["N", 0.3333, 1.0, 0.4643], ["N", 0.1667, 0.1667, 0.4643], ["N", 0.3333, 0.5, 0.4643], ["N", 0.5, 0.8333, 0.4643], ["N", 0.5, 0.3333, 0.4643], ["N", 0.6667, 0.6667, 0.4643], ["N", 0.8333, 1.0, 0.4643], ["N", 0.6667, 0.1667, 0.4643], ["N", 0.8333, 0.5, 0.4643], ["N", 0.0, 0.8333, 0.4643], ["N", 1.0, 0.3333, 0.4643], ["Ga", 0.1667, 0.6667, 0.4234], ["Ga", 0.3333, 1.0, 0.4234], ["Ga", 0.1667, 0.1667, 0.4234], ["Ga", 0.3333, 0.5, 0.4234], ["Ga", 0.5, 0.8333, 0.4234], ["Ga", 0.5, 0.3333, 0.4234], ["Ga", 0.6667, 0.6667, 0.4234], ["Ga", 0.8333, 1.0, 0.4234], ["Ga", 0.6667, 0.1667, 0.4234], ["Ga", 0.8333, 0.5, 0.4234], ["Ga", 0.0, 0.8333, 0.4234], ["Ga", 1.0, 0.3333, 0.4234], ["N", 0.0, 0.5, 0.41], ["N", 0.1667, 0.8333, 0.41], ["N", 0.0, 0.0, 0.41], ["N", 0.1667, 0.3333, 0.41], ["N", 0.3333, 0.6667, 0.41], ["N", 0.3333, 0.1667, 0.41], ["N", 0.5, 0.5, 0.41], ["N", 0.6667, 0.8333, 0.41], ["N", 0.5, 0.0, 0.41], ["N", 0.6667, 0.3333, 0.41], ["N", 0.8333, 0.6667, 0.41], ["N", 0.8333, 0.1667, 0.41], ["Ga", 0.0, 0.5, 0.3691], ["Ga", 0.1667, 0.8333, 0.3691], ["Ga", 0.0, 0.0, 0.3691], ["Ga", 0.1667, 0.3333, 0.3691], ["Ga", 0.3333, 0.6667, 0.3691], ["Ga", 0.3333, 0.1667, 0.3691], ["Ga", 0.5, 0.5, 0.3691], ["Ga", 0.6667, 0.8333, 0.3691], ["Ga", 0.5, 0.0, 0.3691], ["Ga", 0.6667, 0.3333, 0.3691], ["Ga", 0.8333, 0.6667, 0.3691], ["Ga", 0.8333, 0.1667, 0.3691], ["N", 0.1667, 0.6667, 0.3558], ["N", 0.3333, 1.0, 0.3558], ["N", 0.1667, 0.1667, 0.3558], ["N", 0.3333, 0.5, 0.3558], ["N", 0.5, 0.8333, 0.3558], ["N", 0.5, 0.3333, 0.3558], ["N", 0.6667, 0.6667, 0.3558], ["N", 0.8333, 1.0, 0.3558], ["N", 0.6667, 0.1667, 0.3558], ["N", 0.8333, 0.5, 0.3558], ["N", 0.0, 0.8333, 0.3558], ["N", 1.0, 0.3333, 0.3558], ["H", 0.3333, 1.0, 0.3345], ["H", 0.1667, 0.1667, 0.3345], ["H", 0.3333, 0.5, 0.3345], ["H", 0.5, 0.8333, 0.3345], ["H", 0.6667, 0.6667, 0.3345], ["H", 0.6667, 0.1667, 0.3345], ["H", 0.8333, 0.5, 0.3345], ["H", 0.0, 0.8333, 0.3345], ["H", 1.0, 0.3333, 0.3345], ["Ga", 0.0018, 0.4996, 0.9995], ["Ga", 0.1659, 0.8345, 0.0009], ["Ga", 0.0024, 0.0006, 0.9995], ["Ga", 0.1672, 0.3323, 0.0015], ["Ga", 0.3335, 0.6659, 0.9982], ["Ga", 0.3341, 0.1679, 0.0012], ["Ga", 0.5036, 0.503, 0.0012], ["Ga", 0.6718, 0.8339, 0.9987], ["Ga", 0.4962, 0.9966, 0.0013], ["Ga", 0.6671, 0.3337, 0.0009], ["Ga", 0.8353, 0.6649, 0.0016], ["Ga", 0.8322, 0.1695, 0.998], ["N", 0.1679, 0.6665, 0.0128], ["N", 0.334, 0.0018, 0.0143], ["N", 0.166, 0.1656, 0.0141], ["N", 0.3354, 0.5026, 0.0134], ["N", 0.5021, 0.8295, 0.0127], ["N", 0.5013, 0.3344, 0.014], ["N", 0.6694, 0.6697, 0.0138], ["N", 0.8354, 0.0042, 0.012], ["N", 0.6656, 0.165, 0.0131], ["N", 0.8368, 0.4993, 0.014], ["N", 0.9996, 0.8335, 0.0141], ["N", 0.9982, 0.3308, 0.0131], ["Ga", 0.167, 0.6664, 0.0538], ["Ga", 0.3335, 0.0005, 0.0546], ["Ga", 0.1662, 0.1661, 0.0545], ["Ga", 0.3338, 0.5012, 0.0541], ["Ga", 0.5002, 0.8318, 0.0537], ["Ga", 0.5002, 0.3334, 0.0545], ["Ga", 0.667, 0.6677, 0.0544], ["Ga", 0.8337, 0.001, 0.0534], ["Ga", 0.6669, 0.1665, 0.054], ["Ga", 0.8343, 0.5001, 0.0545], ["Ga", 0.0001, 0.8336, 0.0545], ["Ga", 0.9991, 0.3325, 0.054], ["N", 0.0, 0.5, 0.0676], ["N", 0.1667, 0.8333, 0.0676], ["N", 0.0, 0.0, 0.0676], ["N", 0.1667, 0.3333, 0.0676], ["N", 0.3333, 0.6667, 0.0676], ["N", 0.3333, 0.1667, 0.0676], ["N", 0.5, 0.5, 0.0676], ["N", 0.6667, 0.8333, 0.0676], ["N", 0.5, 0.0, 0.0676], ["N", 0.6667, 0.3333, 0.0676], ["N", 0.8333, 0.6667, 0.0676], ["N", 0.8333, 0.1667, 0.0676], ["Ga", 0.0, 0.5, 0.1085], ["Ga", 0.1667, 0.8333, 0.1085], ["Ga", 0.0, 0.0, 0.1085], ["Ga", 0.1667, 0.3333, 0.1085], ["Ga", 0.3333, 0.6667, 0.1085], ["Ga", 0.3333, 0.1667, 0.1085], ["Ga", 0.5, 0.5, 0.1085], ["Ga", 0.6667, 0.8333, 0.1085], ["Ga", 0.5, 0.0, 0.1085], ["Ga", 0.6667, 0.3333, 0.1085], ["Ga", 0.8333, 0.6667, 0.1085], ["Ga", 0.8333, 0.1667, 0.1085], ["N", 0.1667, 0.6667, 0.1219], ["N", 0.3333, 1.0, 0.1219], ["N", 0.1667, 0.1667, 0.1219], ["N", 0.3333, 0.5, 0.1219], ["N", 0.5, 0.8333, 0.1219], ["N", 0.5, 0.3333, 0.1219], ["N", 0.6667, 0.6667, 0.1219], ["N", 0.8333, 1.0, 0.1219], ["N", 0.6667, 0.1667, 0.1219], ["N", 0.8333, 0.5, 0.1219], ["N", 0.0, 0.8333, 0.1219], ["N", 1.0, 0.3333, 0.1219], ["Ga", 0.1667, 0.6667, 0.1628], ["Ga", 0.3333, 1.0, 0.1628], ["Ga", 0.1667, 0.1667, 0.1628], ["Ga", 0.3333, 0.5, 0.1628], ["Ga", 0.5, 0.8333, 0.1628], ["Ga", 0.5, 0.3333, 0.1628], ["Ga", 0.6667, 0.6667, 0.1628], ["Ga", 0.8333, 1.0, 0.1628], ["Ga", 0.6667, 0.1667, 0.1628], ["Ga", 0.8333, 0.5, 0.1628], ["Ga", 0.0, 0.8333, 0.1628], ["Ga", 1.0, 0.3333, 0.1628], ["N", 0.0, 0.5, 0.1762], ["N", 0.1667, 0.8333, 0.1762], ["N", 0.0, 0.0, 0.1762], ["N", 0.1667, 0.3333, 0.1762], ["N", 0.3333, 0.6667, 0.1762], ["N", 0.3333, 0.1667, 0.1762], ["N", 0.5, 0.5, 0.1762], ["N", 0.6667, 0.8333, 0.1762], ["N", 0.5, 0.0, 0.1762], ["N", 0.6667, 0.3333, 0.1762], ["N", 0.8333, 0.6667, 0.1762], ["N", 0.8333, 0.1667, 0.1762], ["Ga", 0.0, 0.5, 0.217], ["Ga", 0.1667, 0.8333, 0.217], ["Ga", 0.0, 0.0, 0.217], ["Ga", 0.1667, 0.3333, 0.217], ["Ga", 0.3333, 0.6667, 0.217], ["Ga", 0.3333, 0.1667, 0.217], ["Ga", 0.5, 0.5, 0.217], ["Ga", 0.6667, 0.8333, 0.217], ["Ga", 0.5, 0.0, 0.217], ["Ga", 0.6667, 0.3333, 0.217], ["Ga", 0.8333, 0.6667, 0.217], ["Ga", 0.8333, 0.1667, 0.217], ["N", 0.1667, 0.6667, 0.2304], ["N", 0.3333, 1.0, 0.2304], ["N", 0.1667, 0.1667, 0.2304], ["N", 0.3333, 0.5, 0.2304], ["N", 0.5, 0.8333, 0.2304], ["N", 0.5, 0.3333, 0.2304], ["N", 0.6667, 0.6667, 0.2304], ["N", 0.8333, 1.0, 0.2304], ["N", 0.6667, 0.1667, 0.2304], ["N", 0.8333, 0.5, 0.2304], ["N", 0.0, 0.8333, 0.2304], ["N", 1.0, 0.3333, 0.2304], ["H", 0.3333, 1.0, 0.2517], ["H", 0.1667, 0.1667, 0.2517], ["H", 0.3333, 0.5, 0.2517], ["H", 0.5, 0.8333, 0.2517], ["H", 0.6667, 0.6667, 0.2517], ["H", 0.6667, 0.1667, 0.2517], ["H", 0.8333, 0.5, 0.2517], ["H", 0.0, 0.8333, 0.2517], ["H", 1.0, 0.3333, 0.2517], ["O", 0.009, 0.9807, 0.9612], ["Ga", 0.0219, 0.1624, 0.6378], ["O", 0.2782, 0.6217, 0.8644], ["O", 0.2519, 0.7476, 0.7703], ["O", 0.9997, 0.3945, 0.8589], ["O", 0.1841, 0.8585, 0.9633], ["Ga", 0.2944, 0.3598, 0.7878], ["Ga", 0.8362, 0.358, 0.9421], ["Ga", 0.6863, 0.0708, 0.6483], ["O", 0.3932, 0.4164, 0.8207], ["Ga", 0.7476, 0.8389, 0.8472], ["Ga", 0.9364, 0.092, 0.7929], ["Ga", 0.6174, 0.3219, 0.8913], ["O", 0.4654, 0.3146, 0.6683], ["O", 0.6225, 0.8683, 0.8657], ["Ga", 0.4703, 0.1544, 0.6504], ["Ga", 0.3482, 0.3455, 0.946], ["Ga", 0.1906, 0.0203, 0.9416], ["O", 0.3233, 0.0812, 0.8179], ["Ga", 0.7771, 0.4589, 0.7959], ["Ga", 0.4096, 0.2557, 0.7317], ["Ga", 0.1633, 0.6784, 0.6366], ["Ga", 0.6387, 0.1794, 0.7557], ["O", 0.4393, 0.7302, 0.8146], ["O", 0.9513, 0.524, 0.8116], ["La", 0.7434, 0.8852, 0.7222], ["Ga", 0.1479, 0.8258, 0.898], ["O", 0.1307, 0.908, 0.7763], ["O", 0.6651, 0.6651, 0.8276], ["O", 0.2997, 0.9652, 0.9181], ["O", 0.7036, 0.8583, 0.9588], ["O", 0.3162, 0.4559, 0.9191], ["O", 0.2306, 0.8113, 0.824], ["O", 0.9335, 0.0838, 0.8828], ["La", 0.5092, 0.6707, 0.9074], ["O", 0.09, 0.7703, 0.7081], ["O", 0.9259, 0.0032, 0.7588], ["Ga", 0.1175, 0.0574, 0.7592], ["O", 0.3396, 0.1623, 0.6235], ["Ga", 0.3024, 0.4815, 0.8448], ["O", 0.5292, 0.1882, 0.7261], ["O", 0.6519, 0.6621, 0.6724], ["O", 0.8452, 0.9141, 0.8127], ["O", 0.4302, 0.896, 0.7001], ["Ga", 0.5659, 0.4802, 0.8408], ["Ga", 0.3009, 0.9205, 0.7901], ["O", 0.4321, 0.9556, 0.8616], ["Ga", 0.8623, 0.819, 0.9436], ["Ga", 0.4924, 0.5833, 0.7398], ["O", 0.6904, 0.0759, 0.7338], ["La", 0.0114, 0.6873, 0.7519], ["O", 0.7299, 0.6765, 0.9162], ["Ga", 0.9134, 0.7152, 0.6925], ["O", 0.0032, 0.9977, 0.6217], ["O", 0.1998, 0.3157, 0.8664], ["Ga", 0.6529, 0.9935, 0.9468], ["O", 0.4871, 0.9641, 0.9633], ["O", 0.5095, 0.4449, 0.7196], ["O", 0.489, 0.0788, 0.7814], ["O", 0.6878, 0.3563, 0.963], ["O", 0.1524, 0.1616, 0.6621], ["Ga", 0.6009, 0.4823, 0.6837], ["Ga", 0.0993, 0.5537, 0.8839], ["O", 0.6293, 0.7249, 0.7624], ["O", 0.2028, 0.1575, 0.9114], ["O", 0.4152, 0.3025, 0.7706], ["O", 0.687, 0.9596, 0.6768], ["O", 0.44, 0.2398, 0.8696], ["Ga", 0.3442, 0.062, 0.8553], ["O", 0.1889, 0.3469, 0.9636], ["O", 0.7976, 0.1719, 0.9574], ["O", 0.2206, 0.6873, 0.6719], ["Ga", 0.466, 0.2213, 0.7984], ["Ga", 0.8259, 0.6346, 0.8877], ["O", 0.3206, 0.1784, 0.9627], ["La", 0.4702, 0.7367, 0.6662], ["O", 0.8742, 0.8039, 0.8662], ["Ga", 0.5938, 0.0075, 0.8826], ["O", 0.51, 0.7035, 0.7129], ["Ga", 0.7297, 0.7378, 0.7922], ["O", 0.3116, 0.6618, 0.9584], ["Ga", 0.5753, 0.07, 0.7044], ["Ga", 0.3444, 0.3224, 0.8896], ["O", 0.6253, 0.1703, 0.6713], ["Ga", 0.0514, 0.0173, 0.8891], ["Ga", 0.367, 0.7865, 0.8421], ["O", 0.1669, 0.3232, 0.6228], ["O", 0.3186, 0.6792, 0.6227], ["Ga", 0.1312, 0.9803, 0.6483], ["O", 0.1444, 0.831, 0.6245], ["O", 0.8461, 0.7276, 0.7262], ["O", 0.2023, 0.6987, 0.912], ["O", 0.6143, 0.3698, 0.8161], ["O", 0.4548, 0.4797, 0.6263], ["O", 0.8907, 0.2134, 0.807], ["O", 0.2255, 0.1308, 0.7291], ["Ga", 0.6687, 0.4977, 0.9424], ["O", 0.338, 0.5134, 0.7641], ["O", 0.8115, 0.6469, 0.6228], ["Ga", 0.1705, 0.4796, 0.9419], ["O", 0.6979, 0.4823, 0.8671], ["O", 0.0086, 0.6623, 0.8768], ["O", 0.1353, 0.1852, 0.7881], ["O", 0.4621, 0.5118, 0.8699], ["O", 0.1904, 0.4696, 0.8105], ["O", 0.5072, 0.3702, 0.917], ["Ga", 0.3102, 0.637, 0.7874], ["Ga", 0.3248, 0.3099, 0.6422], ["O", 0.0432, 0.4016, 0.9109], ["O", 0.8203, 0.6579, 0.9634], ["Ga", 0.0275, 0.2729, 0.8817], ["O", 0.9895, 0.524, 0.6256], ["O", 0.7976, 0.5284, 0.6775], ["O", 0.0156, 0.8724, 0.9158], ["O", 0.5126, 0.4969, 0.9626], ["O", 0.8385, 0.6525, 0.7879], ["O", 0.6721, 0.1889, 0.8932], ["O", 0.2909, 0.0044, 0.6677], ["O", 0.9469, 0.8491, 0.6661], ["O", 0.5519, 0.9045, 0.9156], ["O", 0.7612, 0.3592, 0.7651], ["La", 0.0074, 0.7683, 0.8286], ["Ga", 0.9992, 0.3897, 0.8199], ["O", 0.0049, 0.4709, 0.961], ["Ga", 0.7788, 0.7686, 0.6443], ["O", 0.6739, 0.3341, 0.625], ["Ga", 0.317, 0.8338, 0.9424], ["Ga", 0.8156, 0.4943, 0.6396], ["O", 0.6749, 0.8311, 0.6257], ["O", 0.5238, 0.0241, 0.6268], ["Ga", 0.2576, 0.8515, 0.6894], ["O", 0.8539, 0.1585, 0.6276], ["O", 0.159, 0.9545, 0.8677], ["O", 0.7867, 0.4581, 0.916]]}, "definitions": "The barrier for holes is the channel's valence edge less the insulator's, and that for electrons is the insulator's conduction edge less the channel's. By our own rule, the glass's valence edge passes over one filled level for every 20 anions, which in oxides usually puts it 0.2 to 0.7 eV under the highest, and with nitrogen can put it further. Its conduction edge passes over up to as many empty levels that are spread over fewer than ten atoms.", "run_times": ["r²SCAN and HSE06 on the channel's crystal (4 atoms): 11 s on 16 vCPUs (Intel Xeon).", "melt, quench and vibrations of the glass with PET-MAD, 6 runs (120 atoms): 1,755 to 3,401 s each on 4 vCPUs (AMD EPYC, Intel Xeon).", "r²SCAN relaxation of the glass in the DFT code, 6 runs (120 atoms): 153 to 1,069 s each on 16 vCPUs (AMD EPYC, Intel Xeon).", "levels of the glass in the DFT code, once with HSE06 and twice with dielectric-dependent PBE0, 6 runs (120 atoms): 466 to 1,657 s each on 16 vCPUs (AMD EPYC, Intel Xeon).", "melt and quench of the insulator on the channel with PET-MAD, 10 runs (302 atoms): 784 to 2,167 s each on 16 vCPUs (AMD EPYC, Intel Xeon).", "r²SCAN relaxation of the stack in the DFT code, 10 runs (392 atoms): 313 to 996 s each on 16 vCPUs (AMD EPYC, Intel Xeon)."]}